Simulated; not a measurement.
{"formula": "U(HPO3)2", "space_group": "P-3m1", "property": "electric field gradients and quadrupole couplings", "method": {"name": "r²SCAN+rVV10", "program": "dft", "known_error": "In our tests on 74 crystals, none a known magnet or with a U, 83 quadrupole couplings lay typically 10% from the measured ones, but small ones can be far off, and in four salts with nearly degenerate d orbitals Fe's Mössbauer splittings were mostly 1.6 to 3 times too large."}, "notes": ["The gradients are for atoms at rest. Vzz is the tensor's principal value of largest size. A coupling is the size of eQVzz/h, for the isotope's tabulated quadrupole moment Q (Stone, IAEA, INDC(NDS)-0833, 2021).", "Spin–orbit coupling is left out, which can move the gradients at and beside U. In our tests it moved some heavy elements' by next to nothing, and Bi's in Bi₂Se₃ by over half.", "The gradients are those of the magnetic state, whose order, uneven filling of the orbitals or slight distortion can give a site a gradient or an asymmetry that the structure's symmetry forbids. Where it makes a site's atoms differ, the largest is given. An NQR line leaves out the hyperfine field of that order, which would split it.", "Our tests had no ²H. Where water or a CH₃, NH₃ or NH₄ group turns, a measured coupling is an average, and can be far smaller.", "The remaining notes are on the crystal's structure and ground state.", "A partly filled 5f shell has several states in r²SCAN, and a calculation can end in one that is up to 0.1 eV per atom above the lowest, with another gap and another ranking of the magnetic orders.", "The ground state's moments on uranium are the spins alone, without the orbital moments that spin–orbit coupling brings. The real moments on uranium, and their order, may be quite different, or they may vanish.", "r²SCAN puts the filled 5f levels of uranium too high and the empty ones too low, so the real gap may be much wider than r²SCAN's, as it was by 1.5 to 2 eV in our tests of three dioxides.", "With spin–orbit coupling a gap in r²SCAN+rVV10 is usually too narrow, so it needn't be nearer the real one than the gap without.", "r²SCAN+rVV10 can choose the wrong magnetic order, or give one to a crystal that really has none."], "caution": "The crystal's structure or ground state is in some doubt; see the notes after the results.", "values": {"sites": {"U": {"Vzz_1e21_V_per_m2": null}, "H": {"Vzz_1e21_V_per_m2": 1.72, "asymmetry": 0.0, "isotope": "2H", "quadrupole_coupling_size_MHz": 0.119, "highest_NQR_line_MHz": 0.089}, "P": {"Vzz_1e21_V_per_m2": -2.64, "asymmetry": 0.11}, "O": {"Vzz_1e21_V_per_m2": 8.44, "asymmetry": 0.05, "Vzz_axis": "towards a neighbouring P", "isotope": "17O", "quadrupole_coupling_size_MHz": 5.23, "highest_NQR_line_MHz": 1.57}}}, "structure": {"cell": {"a": 5.768, "c": 5.17}, "sites": [["U", "1a", 0, 0, 0], ["H", "2d", "1/3", "2/3", 0.4046], ["P", "2d", "1/3", "2/3", 0.675], ["O", "6i", 0.1873, 0.8127, 0.7615]], "relaxed_in": "r²SCAN+rVV10", "starting_structure": "a calculated one from the Open Quantum Materials Database"}, "ground_state": {"method": "r²SCAN+rVV10", "program": "dft", "energy_above_hull_meV_per_atom": 6, "magnetic_order": "antiferromagnetic"}, "notes_on_the_results": {"notes": ["In 10²¹ V/m², Vzz comes out as +15.7 (asymmetry 0.20) at U. That isn't given as a value, since the f shell may be partly filled, and this calculation can't be relied on for which of its orbitals are filled.", "Among the atoms of O, Vzz lies along 3 different directions.", "By Löwdin's projections, O's p orbital along the axis of Vzz holds 1.52 electrons, and the two across it 1.76 each on average. These counts move charge from anions to cations, so they compare only between sites with like neighbours, and to about 0.03 electron. In our tests such counts followed large changes of a gradient, but not always those of about 10%.", "The remaining notes are on the crystal's structure and ground state.", "In its magnetic order, a distortion strains the crystal by up to 1.3% and shifts atoms by up to 0.04 Å, which is averaged out in the structure that is given."]}, "run_times": {"this_property": ["r²SCAN+rVV10 single point with electric field gradients (22 atoms, 140 k-points, spin-polarised): 36 s on 16 vCPUs (AMD EPYC).", "r²SCAN+rVV10 single point (22 atoms, 140 k-points, spin-polarised): 42 s on 16 vCPUs (AMD EPYC).", "Together these used 21 vCPU-minutes."]}}